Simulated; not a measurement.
{"formula": "HfZr3V8", "space_group": "R3m", "property": "magnetic moments under pressure", "method": {"name": "r²SCAN, from cells of slightly less and more volume with the shape and atoms relaxed, at 0 K", "program": "dft", "known_error": "In our tests of r²SCAN on three strongly magnetic metals, the net moment's fall with pressure was within 12% of the measured one in two of them, but three times too small in YFe₂, and in 29 crystals whose d ln m/d ln V was 1 or more, another meta-GGA found no magnetic order in half, and typically differed by a factor of two in the rest."}, "notes": ["The values leave out spin–orbit coupling.", "The remaining notes are on the crystal's structure and ground state.", "r²SCAN can give a metal moments that are too large, or that the real one lacks, and can choose the wrong order.", "r²SCAN's large moments on V made several metals' volumes over 5% too large in our tests."], "caution": "Some of these results are doubtful; see the notes after them.", "structure": {"cell": {"a": 5.196, "c": 26.161}, "sites": [["Hf", "3a", 0, 0, 0], ["Zr", "3a", 0, 0, 0.1249], ["Zr", "3a", 0, 0, 0.5001], ["Zr", "3a", 0, 0, 0.6255], ["V", "3a", 0, 0, 0.3129], ["V", "3a", 0, 0, 0.8125], ["V", "9b", 0.1663, 0.8337, 0.8966], ["V", "9b", 0.167, 0.833, 0.3953]], "relaxed_in": "r²SCAN", "starting_structure": "a calculated one from the Alexandria database"}, "values": {"log_moment_slope_with_log_volume": 3.45, "hydrostatic_bulk_modulus_GPa": 105}, "ground_state": {"method": "r²SCAN", "program": "dft", "energy_above_hull_meV_per_atom": 64, "magnetic_order": "ferrimagnetic", "kind_of_order_is_decided_in_this_method": false}, "notes_on_the_results": {"notes": ["With 2% less and more volume (steps of 0.02 in ln V), and the shape and atoms relaxed, in the same magnetic order, the pressure changes by +2.13 and −2.07 GPa, which is a bulk modulus of 105 GPa. Each 1% of volume changes a by 0.25% and c by 0.49%.", "The integral of the spin density's size, which is 0.95 μB per atom, changes by −7.18% when squeezed and by +6.63% when stretched, so d ln m/d ln V is 3.45. The net moment changes by −0.001 and −0.039 μB per formula unit.", "In this method a strain lowers the structure's energy, so it is mechanically unstable, and these results are for it with its symmetry kept.", "The remaining notes are on the crystal's structure and ground state.", "The magnetic order is undecided, since the lowest states are too close to rank with confidence.", "In its magnetic order, a distortion strains the crystal by up to 2.0% and shifts atoms by up to 0.02 Å, which is averaged out in the structure that is given."]}, "run_times": {"this_property": ["r²SCAN relaxation in a fixed cell, 9 runs (12 atoms, 500 k-points, spin-polarised): from 84 s to 4.1 min (both of those: 3 steps) on 16 vCPUs, summing to 25 min."]}}